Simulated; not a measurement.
{"reaction": "[Sn(OH)₄(H₂O)₂] + C₆H₆O₂ ⇌ [Sn(C₆H₄O₂)(OH)₂(H₂O)₂] + 2 H₂O", "what": "Exchange of hydroxide, oxide or water for C₆H₆O₂, to give Sn(IV) with 1 × catecholate, at a net charge of 0", "ligand": {"name": "catecholate", "as_a_neutral_molecule": "C₆H₆O₂", "SMILES_without_its_movable_protons,_and_with_its_donors_numbered": "[O-:1]c1ccccc1[O-:2]"}, "about": "An equilibrium in water at 25 °C and infinite dilution, of the sort that decides what wet etches, cleans and polishes dissolve and keep in solution. A complex here has one central atom, and is given in its lowest form found, with whatever number of bound waters that has. Ions and ligands are crossed to fill series, so many of these species would really precipitate, polymerise or react further, or form too slowly to be seen, and none of that is considered.", "series": ["Exchange of hydroxide, oxide or water for C₆H₆O₂, to give M(IV) with 1 × catecholate, at a net charge of 0", "Exchange of hydroxide, oxide or water for L, with a charge of 0, to give Sn(IV) with 1 × L, at a net charge of 0", "Exchange of hydroxide, oxide or water for C₆H₆O₂, to give Sn(IV) with n × catecholate, at a net charge of 0", "Exchange of hydroxide, oxide or water for C₆H₆O₂, to give Sn(IV) with 1 × catecholate, at a net charge of q"], "method": {"solvent": "There are two models of the water, both inside a continuum. The fuller one gives each solute 12 explicit outer waters, beyond any that are bound to its centre. The other has no outer waters. The continuum has no hydrogen bonds, and hydrates small or highly charged ions too weakly, so without outer waters a reaction that neutralises charge is often too favourable by many powers of ten.", "structures": "The learned potential OrbMol-v2, with a cheap continuum and corrections from DFT, searched the number of bound waters, the donors, the protons' places, the shape and the conformation. The lowest forms were then relaxed in B3LYP-D4 by PySCF, in C-PCM water with SMD's radii, with def2-SVP on H to F, def2-TZVP on heavier atoms (less the main groups' f functions), and diffuse functions on N, chalcogens and halogens. They were ranked by their free energy in ωB97M-V, the main method, less 8 kJ/mol for each bound water, which is our estimate of its gain from outer waters. The lowest was given outer waters, as were any close second and any likely form with one or two more bound waters, which may last only among outer ones. The lowest of those was then taken, by that method and the potential's vibrations, or by DFT's own where those were in doubt. It's used in every method. The model with no outer waters uses the form from which that cluster was begun, which needn't be its own lowest. Except under its clusters, a species is described below as it is with no outer waters.", "outer_waters": "The learned potential searched about 250 arrangements of the outer waters on that form, and B3LYP-D4 relaxed the whole of the likeliest cluster in which the solute keeps its protons and ligands. Its vibrations are from one-sided differences of DFT's forces, less the potential's estimate of their anharmonic error. A solute X has the chemical potential of X(H₂O)₁₂, less that of (H₂O)₁₂ at a twelfth of the liquid's concentration. One minimum so stands for the liquid's many arrangements. Bound waters may come off as it relaxes, which leaves more than 12 outer ones, and those further ones are subtracted at water's own chemical potential. The solute's conformation isn't searched again among the waters, so it may keep an inner hydrogen bond that they would really open. A free ligand, or an ion with only water's ligands, usually has the mean of two or three independent searches. Any CCSD(T) value with outer waters is ωB97M-V's, plus what CCSD(T) changes in the reaction without them, in which each proton is for this counted as H₃O⁺ less H₂O. There is none if a species has another form among the waters.", "free_energies": "All methods share the terms for nuclear motion: a rigid rotor with B3LYP-D4's unscaled harmonic vibrations, from differences of its forces, with Grimme's free-rotor entropy for modes under about 100 cm⁻¹. Small imaginary wavenumbers, which waters' nearly free turns often give, count as real. The terms include the spin's multiplicity and the symmetry number, which for a complex and its clusters is that of its donors on the nearest ideal polyhedron, halved if it's chiral and its ligand isn't. A linear complex has the whole molecule's, if that is larger. Other forms, conformers and orbital degeneracy aren't counted. Solutes are at 1 mol/L, and water is the pure liquid.", "energies": "Final energies are single points by PySCF, in the def2-TZVPD basis with density fitting, in SMD's continuum of water at 25 °C, with SMD18's radii for Br and I and at least 2 Å for each metal. Elements past Kr have def2's scalar-relativistic core potentials, and there is no other relativity, no spin–orbit coupling and no counterpoise correction. The second continuum is C-PCM, with 1.2 times the van der Waals radii (1.32 Å for H, and at least 2.4 Å for metals) and no surface tensions. The values in a vacuum are on the same structures. There most ions with two or more negative charges don't bind their last electrons, which only the basis holds in. CCSD(T) is a composite estimate of its basis limit in a vacuum, with ωB97M-V's solvation energy added: Hartree–Fock in quadruple zeta, MP2's correlation extrapolated from triple and quadruple zeta (both by PySCF), and Psi4's DLPNO-CCSD(T) less its local MP2 in triple zeta, with its normal cut-offs, but for a tight one on pairs and looser ones on triples. The bases are jun-cc-pV(n+d)Z for H, B to F and Al to Cl, cc-pwCVnZ for the d block, and aug-cc-pwCVnZ less its highest diffuse shell for the heavier p block, with core potentials from Cu on. The d block's outer cores and the heavier p block's d shells are correlated, and other cores are frozen. On 14 small reactions of ours, the local approximation was 0.014 eV (0.6% of their mean size) from canonical CCSD(T) on average, and at most 0.04 eV (3%), and bound every complex a little too weakly.", "water": "With outer waters, a water molecule's chemical potential is the step from (H₂O)₁₂ to (H₂O)₁₃, by the means of about 16 searches of each. Without them, it's that of one molecule in the continuum, at 55.34 mol/L.", "properties": "Charges, spins and Wiberg's bond orders are of ωB97M-V's orbitals in SMD, in intrinsic atomic orbitals that are built on the free atoms' Hartree–Fock orbitals. The frontier levels are that calculation's too, where the lowest empty one is often a diffuse state, and the dipole is about the centre of mass.", "tests": "Of 464 species that were searched again with twice the starts, 13 came out over 14 kJ/mol lower with outer waters, which is 2.5 powers of ten in a constant, and 13 as much higher. The largest fall was 25 kJ/mol. Of 925 searches of outer waters on ions that had several, 1 ended over 25 kJ/mol above their middle one, or the lower of two. Such a stray is left out, but wouldn't be noticed in a complex with a ligand, which nearly always has only one. In 189 reactions with no outer waters, ωB97M-V/def2-QZVPPD was 2.9 kJ/mol from the main method on average (4.2% of their free energies' mean size). In 189 reactions with no outer waters, ωB97M-V by Psi4 was 0.9 kJ/mol from the main method on average (1.3% of their free energies' mean size).", "runs": "The runs below include those on rival forms, whose warnings needn't apply to the forms that are used."}, "results": [{"model": "with 12 outer waters", "equation": "[Sn(OH)₄(H₂O)₂] + C₆H₆O₂ ⇌ [Sn(C₆H₄O₂)(OH)₂(H₂O)₂] + 2 H₂O", "known_error": "We found too few measured constants of this sort to check it. As a rough guide, this is the check of our binding constants. Against 553 binding constants that were measured, or follow from measured constants, ωB97M-V's values with 12 outer waters were 2.5 powers of ten off on average (50% of their mean size), with a mean error of +1.8.", "scatter": "Independent searches of one solute's outer waters scatter by about 6 kJ/mol, which here is a standard deviation of about 1.3 in the value.", "log₁₀ K of exchange": {"ωB97M-V": 5.4, "PBE0-D3(BJ)": 7.2, "r²SCAN-D4": 5.7, "CCSD(T)": 6.8}, "agreement": "The 4 methods agree in sign, and span 1.8, or 33% of ωB97M-V's value. They share the structures and the model of the water, whose errors aren't in that spread."}, {"model": "with no outer waters", "equation": "[Sn(OH)₄(H₂O)₂] + C₆H₆O₂ ⇌ [Sn(C₆H₄O₂)(OH)₂(H₂O)₂] + 2 H₂O", "known_error": "We found too few measured constants of this sort to check it. As a rough guide, this is the check of our binding constants. Against 553 binding constants that were measured, or follow from measured constants, ωB97M-V's values with no outer waters were 9.3 powers of ten off on average (185% of their mean size), with a mean error of +9.3.", "log₁₀ K of exchange": {"ωB97M-V": 4.7, "PBE0-D3(BJ)": 5.4, "r²SCAN-D4": 5.3, "LC-ωPBE-D3(BJ)": 5.5, "CCSD(T)": 6.1}, "agreement": "The 5 methods agree in sign, and span 1.4, or 30% of ωB97M-V's value. They share the structures and the model of the water, whose errors aren't in that spread.", "in_another_continuum": {"ωB97M-V in C-PCM": 4.5}}], "free_energy's_parts_kJ_per_mol": {"ωB97M-V energy in a vacuum": 7.1, "ωB97M-V SMD solvation": -30.2, "B3LYP-D4 nuclear motion, with spin and symmetry": -4.0, "total with no outer waters": -27.1, "ωB97M-V change to the model with outer waters": -3.8, "total with 12 outer waters": -30.9}, "species": [{"species": "[Sn(OH)₄(H₂O)₂]", "spin": "singlet", "coordination_number": 6, "shape": "distorted octahedral", "opposite_each_other": ["H₂O and OH", "H₂O and OH", "OH and OH"], "bonds_to_the_centre": [{"donor": "OH", "B3LYP-D4_lengths_Å": [2.021, 2.025, 2.031, 2.033], "ωB97M-V_bond_orders": [0.61, 0.6, 0.59, 0.59]}, {"donor": "H₂O", "B3LYP-D4_lengths_Å": [2.294, 2.31], "ωB97M-V_bond_orders": [0.26, 0.26]}], "ωB97M-V_charges_e": {"Sn": 1.96, "OH, on average": -0.58, "H₂O, on average": 0.17}, "most_positive_proton": {"on": "O", "ωB97M-V_charge_e": 0.441, "B3LYP-D4_bond_length_Å": 0.973}, "ωB97M-V_levels_eV": {"highest filled": -10.799, "lowest empty": 0.226}, "ωB97M-V_dipole_D": 6.47, "ωB97M-V_SMD_solvation_energy_kJ_per_mol": -150.7, "CCSD_T1_diagnostic": 0.0139, "B3LYP-D4_zero_point_energy_kJ_per_mol": 263.0, "symmetry_number": 2, "searched": {"relaxations by the learned potential": 264, "constitutions ranked by DFT": 7, "forms that DFT began to relax": 6}, "other_forms": [{"form": "[Sn(OH)₄(H₂O)]", "spin": "singlet", "shape": "trigonal bipyramidal", "donors": {"OH": 4, "H₂O": 1}, "free_energy_above_it_with_no_outer_waters_kJ_per_mol": {"ωB97M-V": 6.1, "PBE0-D3(BJ)": 0.9, "r²SCAN-D4": 8.9, "LC-ωPBE-D3(BJ)": 1.5}}, {"form": "[Sn(OH)₄]", "spin": "singlet", "shape": "tetrahedral", "donors": {"OH": 4}, "free_energy_above_it_with_no_outer_waters_kJ_per_mol": {"ωB97M-V": 16.1, "PBE0-D3(BJ)": 5.6, "r²SCAN-D4": 22.8, "LC-ωPBE-D3(BJ)": 7.2}}], "its_clusters_with_outer_waters": [{"hydrogen_bonds_given_to_the_outer_waters": 7, "hydrogen_bonds_taken_from_them": 8, "ωB97M-V_charge_on_them_e": -0.06, "B3LYP-D4_bonds_to_the_centre_Å": {"OH": [2.044, 2.057, 2.064, 2.069], "H₂O": [2.174, 2.203]}, "ωB97M-V_chemical_potential_less_that_with_no_outer_waters_kJ_per_mol": -13.4}, {"hydrogen_bonds_given_to_the_outer_waters": 8, "hydrogen_bonds_taken_from_them": 7, "ωB97M-V_charge_on_them_e": -0.03, "B3LYP-D4_bonds_to_the_centre_Å": {"OH": [2.028, 2.057, 2.068, 2.069], "H₂O": [2.182, 2.188]}, "ωB97M-V_chemical_potential_less_that_with_no_outer_waters_kJ_per_mol": -26.0}, {"hydrogen_bonds_given_to_the_outer_waters": 7, "hydrogen_bonds_taken_from_them": 8, "ωB97M-V_charge_on_them_e": -0.12, "B3LYP-D4_bonds_to_the_centre_Å": {"OH": [2.037, 2.054, 2.064, 2.07], "H₂O": [2.174, 2.179]}, "ωB97M-V_chemical_potential_less_that_with_no_outer_waters_kJ_per_mol": -25.1}]}, {"species": "C₆H₆O₂", "spin": "singlet", "the_ligands'_movable_protons_are_on": {"phenolic O": 2}, "most_positive_proton": {"on": "O", "ωB97M-V_charge_e": 0.426, "B3LYP-D4_bond_length_Å": 0.97}, "ωB97M-V_most_negative_donor's_charge_e": -0.57, "ωB97M-V_levels_eV": {"highest filled": -8.312, "lowest empty": 1.026}, "ωB97M-V_dipole_D": 3.54, "ωB97M-V_SMD_solvation_energy_kJ_per_mol": -33.1, "CCSD_T1_diagnostic": 0.0114, "B3LYP-D4_zero_point_energy_kJ_per_mol": 284.4, "symmetry_number": 1, "searched": {"relaxations by the learned potential": 132, "constitutions ranked by DFT": 1, "forms that DFT began to relax": 2}, "its_clusters_with_outer_waters": [{"hydrogen_bonds_given_to_the_outer_waters": 2, "hydrogen_bonds_taken_from_them": 3, "ωB97M-V_charge_on_them_e": 0.05, "ωB97M-V_chemical_potential_less_that_with_no_outer_waters_kJ_per_mol": 5.6}, {"hydrogen_bonds_given_to_the_outer_waters": 2, "hydrogen_bonds_taken_from_them": 3, "ωB97M-V_charge_on_them_e": 0.03, "ωB97M-V_chemical_potential_less_that_with_no_outer_waters_kJ_per_mol": 10.7}, {"hydrogen_bonds_given_to_the_outer_waters": 2, "hydrogen_bonds_taken_from_them": 3, "ωB97M-V_charge_on_them_e": 0.04, "ωB97M-V_chemical_potential_less_that_with_no_outer_waters_kJ_per_mol": 4.7}]}, {"species": "[Sn(C₆H₄O₂)(OH)₂(H₂O)₂]", "spin": "singlet", "coordination_number": 6, "shape": "octahedral", "opposite_each_other": ["H₂O and H₂O", "OH and phenolic O of C₆H₄O₂", "OH and phenolic O of C₆H₄O₂"], "bonds_to_the_centre": [{"donor": "phenolic O of C₆H₄O₂", "B3LYP-D4_lengths_Å": [2.064, 2.069], "ωB97M-V_bond_orders": [0.51, 0.51]}, {"donor": "OH", "B3LYP-D4_lengths_Å": [2.007, 2.011], "ωB97M-V_bond_orders": [0.63, 0.63]}, {"donor": "H₂O", "B3LYP-D4_lengths_Å": [2.257, 2.258], "ωB97M-V_bond_orders": [0.29, 0.29]}], "ωB97M-V_charges_e": {"Sn": 1.96, "C₆H₄O₂": -1.24, "H₂O, on average": 0.19, "OH, on average": -0.55}, "most_positive_proton": {"on": "O", "ωB97M-V_charge_e": 0.446, "B3LYP-D4_bond_length_Å": 0.974}, "ωB97M-V_levels_eV": {"highest filled": -7.808, "lowest empty": 0.256}, "ωB97M-V_dipole_D": 6.0, "ωB97M-V_SMD_solvation_energy_kJ_per_mol": -152.3, "CCSD_T1_diagnostic": 0.0139, "B3LYP-D4_zero_point_energy_kJ_per_mol": 425.5, "symmetry_number": 2, "searched": {"relaxations by the learned potential": 176, "constitutions ranked by DFT": 14, "forms that DFT began to relax": 9}, "other_forms": [{"form": "[Sn(C₆H₄O₂)(OH)₂(H₂O)]", "spin": "singlet", "shape": "trigonal bipyramidal", "donors": {"phenolic O of C₆H₄O₂": 2, "OH": 2, "H₂O": 1}, "free_energy_above_it_with_no_outer_waters_kJ_per_mol": {"ωB97M-V": 18.0, "PBE0-D3(BJ)": 13.5, "r²SCAN-D4": 22.3, "LC-ωPBE-D3(BJ)": 13.8}}], "B3LYP-D4_harmonic_wavenumbers_cm⁻¹": "33 76 82 97 105 123 140 142 161 166 183 190 216 229 260 270 298 305 322 470 485 494 530 552 567 572 580 638 644 659 671 757 759 805 848 872 872 879 948 991 1042 1109 1145 1216 1276 1288 1360 1480 1507 1571 1575 1622 1638 3171 3179 3187 3195 3715 3717 3782 3783 3791 3793", "B3LYP-D4_atoms_Å": "Sn 0.000 0.000 0.000; O -1.082 1.068 -1.405; C -2.064 1.798 -0.826; C -2.928 2.611 -1.564; C -3.927 3.349 -0.913; C -4.065 3.272 0.476; C -3.203 2.459 1.227; C -2.203 1.720 0.588; O -1.346 0.922 1.265; H -2.808 2.662 -2.650; H -4.598 3.983 -1.499; H -4.843 3.847 0.986; H -3.297 2.391 2.314; O 1.324 1.796 0.345; O 0.730 -1.037 1.555; O -1.478 -1.667 -0.361; O 1.331 -0.682 -1.344; H 1.235 2.208 1.223; H 1.150 -0.323 -2.227; H -1.142 -2.568 -0.204; H 1.500 -1.562 1.284; H -1.879 -1.677 -1.248; H 2.276 1.641 0.212", "its_clusters_with_outer_waters": [{"hydrogen_bonds_given_to_the_outer_waters": 6, "hydrogen_bonds_taken_from_them": 7, "ωB97M-V_charge_on_them_e": 0.03, "B3LYP-D4_bonds_to_the_centre_Å": {"phenolic O of C₆H₄O₂": [2.077, 2.089], "OH": [2.031, 2.046], "H₂O": [2.172, 2.172]}, "ωB97M-V_chemical_potential_less_that_with_no_outer_waters_kJ_per_mol": -36.4}], "the_first_cluster's_B3LYP-D4_atoms_Å": "Sn 0.000 0.000 0.000; O -1.093 1.131 -1.356; C -2.234 1.617 -0.822; C -3.107 2.445 -1.535; C -4.278 2.919 -0.926; C -4.577 2.570 0.394; C -3.707 1.742 1.118; C -2.540 1.265 0.518; O -1.670 0.446 1.174; H -2.860 2.709 -2.566; H -4.955 3.564 -1.492; H -5.490 2.939 0.869; H -3.928 1.459 2.150; O 0.903 1.845 0.705; O 0.883 -1.110 1.453; O -1.019 -1.779 -0.716; O 1.536 -0.230 -1.332; H 0.919 2.016 1.710; H 1.194 -0.149 -2.248; H -0.480 -2.644 -0.670; H 1.563 -1.682 1.041; H -1.380 -1.726 -1.643; H 1.831 1.951 0.355; O -1.456 1.090 3.872; H -1.071 0.310 4.337; H -1.569 0.800 2.939; O 0.381 -3.961 -0.650; H 0.201 -4.437 0.200; H 1.287 -3.589 -0.559; O 2.111 -0.197 3.685; H 3.035 -0.485 3.703; H 1.730 -0.532 2.829; O -0.256 -5.160 1.731; H -0.405 -4.326 2.251; H 0.480 -5.609 2.173; O 3.233 1.761 -0.624; H 3.990 1.407 -0.133; H 2.778 0.970 -1.013; O -3.081 -1.735 2.088; H -2.600 -0.953 1.729; H -3.413 -2.202 1.307; O -0.164 -1.072 5.092; H -0.407 -1.764 4.433; H 0.722 -0.782 4.786; O 2.675 -2.472 -0.370; H 3.630 -2.588 -0.481; H 2.419 -1.669 -0.891; O -0.682 -2.767 2.940; H -1.597 -2.506 2.675; H -0.107 -2.185 2.378; O 0.013 0.313 -3.737; H -0.455 0.828 -3.044; H -0.539 -0.492 -3.794; O 0.949 2.256 3.266; H 0.047 1.954 3.547; H 1.523 1.497 3.523; O -1.917 -1.728 -3.256; H -2.796 -1.328 -3.366; H -1.996 -2.618 -3.636"}], "run_times": ["a search by a learned potential (OrbMol-v2, with a cheap continuum), with single points by B3LYP-D4 in C-PCM water in PySCF, 3 runs (3 to 15 atoms): 18 to 140 s each on 8 vCPUs (AMD EPYC).", "relaxation of the likeliest forms by B3LYP-D4 in C-PCM water, in PySCF, 2 runs (15 to 26 atoms): 237 to 882 s each on 8 vCPUs (AMD EPYC).", "a search by a learned potential (OrbMol-v2, with a cheap continuum), with single points and forces by B3LYP-D4 in C-PCM water in PySCF, 2 runs (15 to 26 atoms): 153 to 468 s each on 8 vCPUs (AMD EPYC, Intel Xeon).", "relaxation of the likeliest forms by B3LYP-D4 in C-PCM water, in PySCF, 2 runs (3 to 14 atoms): 17 to 51 s each on 4 vCPUs (AMD EPYC).", "vibrations by B3LYP-D4 in C-PCM water, in PySCF, 4 runs (3 to 14 atoms): 5 to 352 s each on 4 vCPUs (AMD EPYC).", "def2-TZVPD single points in PySCF, in four functionals in SMD water, and in ωB97M-V also in C-PCM and a vacuum, 10 runs (3 to 23 atoms): 11 to 1,072 s each on 4 vCPUs (AMD EPYC).", "vibrations by B3LYP-D4 in C-PCM water, in PySCF, 3 runs (15 to 23 atoms): 179 to 746 s each on 16 vCPUs (AMD EPYC, Intel Xeon).", "a search of outer waters by a learned potential (OrbMol-v2, with a cheap continuum), 7 runs (50 to 59 atoms): 541 to 1,308 s each on 32 vCPUs (AMD EPYC, Intel Xeon).", "relaxation with outer waters by B3LYP-D4 in C-PCM water, in PySCF, 7 runs (50 to 59 atoms): 470 to 1,141 s each on 16 vCPUs (AMD EPYC).", "vibrations with outer waters by B3LYP-D4 in C-PCM water, in PySCF, 15 runs (50 to 59 atoms): 1,084 to 2,474 s each on 32 vCPUs (AMD EPYC, Intel Xeon).", "def2-TZVPD single points in PySCF, in three functionals in SMD water, 6 runs (50 to 51 atoms): 753 to 1,234 s each on 16 vCPUs (AMD EPYC, Intel Xeon).", "def2-TZVPD single points in PySCF, in four functionals in SMD water, and in ωB97M-V also in C-PCM and a vacuum (26 atoms): 764 s on 8 vCPUs (AMD EPYC).", "def2-TZVPD single points in PySCF, in three functionals in SMD water (59 atoms): 1,548 s on 32 vCPUs (AMD EPYC)."]}